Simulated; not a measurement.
{"formula": "Ca3CrN4", "space_group": "Pmn2_1", "property": "band gap under pressure", "method": {"name": "r²SCAN, from cells of slightly less and more volume with the shape and atoms relaxed, at 0 K", "program": "dft", "known_error": "In our tests of r²SCAN on nine mostly stiff crystals without moments, the gap's dE/d ln V was on average 1.0 eV from the measured one and its dE/dP 7 meV per GPa, though a soft crystal's error per GPa can be many times that."}, "notes": ["The remaining notes are on the crystal's structure and ground state.", "The gap in r²SCAN is typically 20 to 30% too narrow, by our tests."], "caution": "Some of these results are doubtful; see the notes after them.", "structure": {"cell": {"a": 7.447, "b": 6.472, "c": 5.135}, "sites": [["Ca", "2a", 0, 0.141, 0], ["Ca", "4b", 0.2423, 0.3265, 0.4999], ["Cr", "2a", 0, 0.8202, 0.4475], ["N", "2a", 0, 0.0871, 0.5213], ["N", "2a", 0, 0.8135, 0.1182], ["N", "4b", 0.2023, 0.6924, 0.5313]], "relaxed_in": "r²SCAN", "starting_structure": "a guess, made by putting other elements into a known structure and scaling its cell"}, "values": {"gap_slope_with_pressure_meV_per_GPa": 15.1, "gap_slope_with_log_volume_eV": -1.39, "least_direct_gap_slope_with_log_volume_eV": -1.7, "hydrostatic_bulk_modulus_GPa": 91.9}, "ground_state": {"method": "r²SCAN", "program": "dft", "energy_above_hull_meV_per_atom": 110, "band_gap_eV": 1.98, "magnetic_order": "none"}, "notes_on_the_results": {"notes": ["With 2% less and more volume (steps of 0.02 in ln V), and the shape and atoms relaxed, the pressure changes by +1.92 and −1.76 GPa, which is a bulk modulus of 91.9 GPa. Each 1% of volume changes a by 0.24%, b by 0.20% and c by 0.56%.", "The r²SCAN gap changes by +28 meV when squeezed and by −27 meV when stretched, so dE/d ln V is −1.39 eV and dE/dP is 15.1 meV per GPa.", "The least direct gap changes by +34 meV when squeezed and by −34 meV when stretched, so its dE/d ln V is −1.70 eV and its dE/dP is 18.5 meV per GPa.", "In this method a strain lowers the structure's energy, so it is mechanically unstable, and these results are for it with its symmetry kept.", "The remaining notes are on the crystal's structure and ground state.", "The crystal lies 110 meV per atom above another structure of this formula, one built by analogy with a form of Sr₃CrN₄, in space group Pbca."]}, "run_times": {"this_property": ["r²SCAN relaxation in a fixed cell, 8 runs (16 atoms, 160 k-points): from 12 s (3 steps) to 55 s (5 steps) on 16 vCPUs, summing to 4.3 min.", "r²SCAN single point with band energies, 3 runs (16 atoms, 54 k-points, bands at 50 k-points): 15 to 24 s each on 16 vCPUs (Intel Xeon), summing to 59 s.", "Together these used 85 vCPU-minutes."]}}